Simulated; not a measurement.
{"formula": "V2Cr4Ge3C3", "space_group": "C2/c", "property": "electric field gradients and quadrupole couplings", "method": {"name": "r²SCAN", "program": "dft", "known_error": "In our tests on 74 crystals, none a known magnet or with a U, 83 quadrupole couplings lay typically 10% from the measured ones, but small ones can be far off, and in four salts with nearly degenerate d orbitals Fe's Mössbauer splittings were mostly 1.6 to 3 times too large."}, "notes": ["The gradients are for atoms at rest. Vzz is the tensor's principal value of largest size. A coupling is the size of eQVzz/h, for the isotope's tabulated quadrupole moment Q (Stone, IAEA, INDC(NDS)-0833, 2021). A site's number counts its element's sites in the structure's order.", "The gradients are those of the magnetic state, whose order, uneven filling of the orbitals or slight distortion can give a site a gradient or an asymmetry that the structure's symmetry forbids. Where it makes a site's atoms differ, the largest is given. An NQR line leaves out the hyperfine field of that order, which would split it.", "The remaining notes are on the crystal's structure and ground state.", "r²SCAN puts the magnetic metals Cr, Fe and Co too low in energy beside many of their compounds, so one that has been made can seem unstable, most of all where that element is among its competing phases.", "r²SCAN can give a metal moments that are too large, or that the real one lacks, and can choose the wrong order."], "caution": "Some of these results are doubtful; see the notes after them.", "structure": {"cell": {"a": 8.931, "b": 5.167, "c": 12.318, "beta": 104.05}, "sites": [["V", "8f", 0.0527, 0.0837, 0.9081], ["Cr", "8f", 0.1123, 0.4167, 0.0873], ["Cr", "8f", 0.2207, 0.4163, 0.4129], ["Ge", "4e", 0, 0.5715, 0.25], ["Ge", "8f", 0.1727, 0.0893, 0.25], ["C", "4c", 0.25, 0.25, 0], ["C", "8f", 0.0826, 0.2476, 0.5]], "relaxed_in": "r²SCAN", "starting_structure": "a calculated one from the Open Quantum Materials Database"}, "values": {"sites": {"V": {"Vzz_1e21_V_per_m2": 0.41, "asymmetry": 0.08, "isotope": "51V", "quadrupole_coupling_size_MHz": 0.513, "highest_NQR_line_MHz": 0.11}, "Cr1": {"Vzz_1e21_V_per_m2": -0.71, "asymmetry": 0.71, "isotope": "53Cr", "quadrupole_coupling_size_MHz": 2.58, "highest_NQR_line_MHz": 1.39}, "Cr2": {"Vzz_1e21_V_per_m2": -0.71, "asymmetry": 0.87, "isotope": "53Cr", "quadrupole_coupling_size_MHz": 2.59, "highest_NQR_line_MHz": 1.45}, "Ge1": {"Vzz_1e21_V_per_m2": -16.7, "asymmetry": 0.07, "isotope": "73Ge", "quadrupole_coupling_size_MHz": 79.3, "highest_NQR_line_MHz": 13.2}, "Ge2": {"Vzz_1e21_V_per_m2": -16.9, "asymmetry": 0.05, "isotope": "73Ge", "quadrupole_coupling_size_MHz": 80.2, "highest_NQR_line_MHz": 13.4}, "C1": {"Vzz_1e21_V_per_m2": 0.3, "asymmetry": 0.43}, "C2": {"Vzz_1e21_V_per_m2": 0.26, "asymmetry": 0.15}}}, "ground_state": {"method": "r²SCAN", "program": "dft", "energy_above_hull_meV_per_atom": 29, "magnetic_order": "antiferromagnetic", "kind_of_order_is_decided_in_this_method": false}, "notes_on_the_results": {"notes": ["Among the atoms of V, Vzz lies along 4 different directions.", "By Löwdin's projections, V's d orbitals hold 3.90 electrons, and dxy + dx²−y² − (dxz + dyz)/2 − dz² is +0.01, with z along the axis of Vzz. These counts move charge from anions to cations, so they compare only between sites with like neighbours, and to about 0.03 electron. A positive imbalance makes Vzz more positive, but uneven p orbitals, which aren't counted, often outweigh it.", "At Cr1, Cr2, Ge1, Ge2, C1 and C2, a coarser mesh of k-points may change the gradient by up to a quarter, or by 0.04 × 10²¹ V/m² where it is small.", "Where the asymmetry is near 1, Vzz's sign and axis say little.", "The remaining notes are on the crystal's structure and ground state.", "The magnetic order is undecided, since the lowest states are too close to rank with confidence.", "Against the structure on which the magnetic orders were first compared, the lowest one's relaxation strains the crystal by up to 3.1% and shifts atoms by up to 0.05 Å."]}, "run_times": {"this_property": ["r²SCAN single point with electric field gradients, 2 runs (24 atoms, spin-polarised): 4.6 min (336 k-points) and 10 min (735 k-points) on 16 vCPUs (AMD EPYC).", "r²SCAN single point (24 atoms, 300 k-points, spin-polarised): 6.9 min on 16 vCPUs (AMD EPYC).", "Together these used 5.8 vCPU-hours."]}}